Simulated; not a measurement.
{"formula": "AgHfF5", "space_group": "Immm", "property": "Seebeck coefficient against doping and temperature", "of": {"carriers": "holes"}, "method": {"name": "Boltzmann equation at a constant relaxation time, on r²SCAN's bands with spin–orbit coupling", "program": "The DFT code and BoltzTraP2 26.3.1", "known_error": "In our only tests with gaps over 1 eV in r²SCAN, on three oxides and TiCoSb, whose gaps reach 2.2 eV, it fell short of all 14 measured coefficients, typically by a third."}, "notes": ["BoltzTraP2 interpolated the bands from 191 k-points that symmetry leaves distinct, and misses further points near the edges by about 1 meV.", "Each mass is that of one parabolic band with as many holes and the same conductivity or Seebeck coefficient.", "While one sign of carrier conducts, the coefficient depends on how the relaxation time changes with energy, and not on its length. The second set of values has scattering in proportion to the density of states, which in doped crystals missed measurements by more, nearly always falling short, and sometimes had the wrong sign.", "Doping only moves the Fermi level in the static crystal's bands, which is crude at 10²¹ per cm³. Phonon drag and polarons are left out, and whether the crystal can be so doped or so heated isn't calculated.", "The remaining notes are on the crystal's structure and ground state.", "r²SCAN puts Cu's and Ag's filled d levels too high, so such a compound's gap is typically 1 to 2 eV too narrow, and can close."], "caution": "Some of these results are doubtful; see the notes after them.", "structure": {"cell": {"a": 4.124, "b": 6.981, "c": 8.601}, "sites": [["Ag", "2a", 0, 0, 0], ["Hf", "2c", 0.5, 0.5, 0], ["F", "2d", 0.5, 0, 0.5], ["F", "4h", 0, 0.284, 0.5], ["F", "4i", 0, 0, 0.2711]], "relaxed_in": "r²SCAN", "starting_structure": "a calculated one from the Alexandria database"}, "values": {"net_doping_per_cm3": [1e+18, 1e+19, 1e+20, 1e+21], "seebeck_coefficient_microvolt_per_K": {"300 K": [762, 564, 367, 175], "600 K": [811, 612, 414, 214], "900 K": [826, 628, 429, 227]}, "seebeck_coefficient_with_scattering_by_density_of_states_microvolt_per_K": {"300 K": [711, 513, 317, 139], "600 K": [786, 588, 390, 194], "900 K": [814, 615, 417, 217]}, "seebeck_coefficient_by_axis_microvolt_per_K": {"a": {"300 K": [734, 535, 338, 143], "600 K": [788, 590, 391, 192], "900 K": [830, 632, 433, 236]}, "b": {"300 K": [755, 557, 363, 204], "600 K": [838, 640, 442, 245], "900 K": [857, 659, 460, 260]}, "c": {"300 K": [766, 568, 370, 178], "600 K": [812, 614, 415, 214], "900 K": [824, 626, 427, 225]}}, "conductivity_over_relaxation_time_1e18_per_ohm_m_s": {"300 K": [0.008, 0.08, 0.8, 7.5], "600 K": [0.006, 0.06, 0.59, 5.6], "900 K": [0.0045, 0.045, 0.45, 4.2]}, "conductivity_over_relaxation_time_by_axis_1e18_per_ohm_m_s": {"a": {"300 K": [0.0026, 0.026, 0.25, 2.2], "600 K": [0.0015, 0.015, 0.15, 1.4], "900 K": [0.0011, 0.011, 0.11, 1.0]}, "b": {"300 K": [0.00061, 0.0061, 0.06, 0.52], "600 K": [0.00052, 0.0052, 0.052, 0.51], "900 K": [0.00045, 0.0045, 0.045, 0.44]}, "c": {"300 K": [0.021, 0.21, 2.1, 20], "600 K": [0.016, 0.16, 1.6, 15], "900 K": [0.012, 0.12, 1.2, 11]}}, "fermi_level_below_the_valence_band_top_eV": {"300 K": [-0.17, -0.11, -0.05, 0.02], "600 K": [-0.39, -0.27, -0.15, -0.02], "900 K": [-0.63, -0.45, -0.27, -0.08]}, "conductivity_mass_in_electron_masses": {"300 K": [3.5, 3.5, 3.5, 3.8], "600 K": [4.7, 4.7, 4.7, 5.0], "900 K": [6.3, 6.3, 6.3, 6.7]}, "seebeck_mass_in_electron_masses": {"300 K": [8.0, 8.0, 8.0, 7.7], "600 K": [5.8, 5.8, 5.8, 5.4], "900 K": [4.4, 4.4, 4.3, 4.0]}, "highest_power_factor_over_relaxation_time_1e10_W_per_m_K2_s": {"300 K": 23, "600 K": 26, "900 K": 22}, "doping_at_that_power_factor_per_cm3": {"300 K": 1e+21, "600 K": 1e+21, "900 K": 1e+21}, "seebeck_coefficient_at_that_power_factor_microvolt_per_K": {"300 K": 175, "600 K": 214, "900 K": 227}, "gap_of_these_bands_eV": 3.25}, "ground_state": {"method": "r²SCAN", "program": "dft", "energy_above_hull_meV_per_atom": 86, "magnetic_order": "none"}, "notes_on_the_results": {"notes": ["The bands have a gap of 3.25 eV, against a gap of 3.31 eV without spin–orbit coupling.", "Within 0.3 eV of their top, the valence bands have maxima at the zone-boundary point k = (0.5, 0, 0.5) (2 valleys). Here k is in the reciprocal axes of the conventional cell. Valleys with a barrier of under 15 meV between them count as one.", "The values without an axis are for grains of all orientations side by side. It can conduct under 5% as well along b as it does at best, so the coefficient there is of little use.", "The highest power factor is sought among the dopings of 10¹⁷ to 10²¹ per cm³ that give the coefficient the carriers' own sign, and leave the Fermi level within 0.5 eV of the gap. At 300, 600 and 900 K it is still rising at one of those limits."]}, "run_times": {"this_property": ["r²SCAN+SOC single point with band energies, 2 runs (7 atoms, 80 k-points): 9 s (bands at 71 k-points) and 20 s (bands at 156 k-points) on 16 vCPUs (AMD EPYC).", "r²SCAN+SOC single point with band energies (7 atoms, 80 k-points, bands at 4 k-points): 12 s on 4 vCPUs (AMD EPYC).", "BoltzTraP2, band interpolation and Boltzmann transport (7 atoms, 6 bands, 191 irreducible k-points): 6 s on 4 vCPUs (Intel Xeon).", "BoltzTraP2, band interpolation and search for valleys (7 atoms, 6 bands, 191 irreducible k-points): 3 s on 4 vCPUs (Intel Xeon).", "Together these used 9.1 vCPU-minutes."]}}